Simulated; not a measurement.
{"formula": "Sc3FeGa3Ge2", "space_group": "P-62m", "property": "plasma frequency and Fermi velocity", "method": {"name": "r²SCAN", "program": "The DFT code and BoltzTraP2 26.3.1", "known_error": "In our tests on 28 metals, its plasma frequencies missed the measured ones by 13% in the median and were mostly too high, most of all in the magnets Fe and FeSn, at 1.7 and 2.6 times the measured."}, "notes": ["BoltzTraP2 interpolated the bands from 396 irreducible k-points. The sums over the Fermi surface are at 300 K, without spin–orbit coupling. The plasma frequency is Drude's, unscreened. All electrons are taken to have one mean free path λ, which isn't calculated. Correlations that make electrons heavier are left out.", "These are the figures of the magnetic order that is given, and can change much with that order.", "The remaining notes are on the crystal's structure and ground state.", "r²SCAN puts the magnetic metals Cr, Fe and Co too low in energy beside many of their compounds, so one that has been made can seem unstable, most of all where that element is among its competing phases.", "r²SCAN can give a metal moments that are too large, or that the real one lacks, and can choose the wrong order."], "caution": "Some of these results are doubtful; see the notes after them.", "structure": {"cell": {"a": 6.668, "c": 3.959}, "sites": [["Sc", "3f", 0.4039, 0, 0], ["Fe", "1a", 0, 0, 0], ["Ga", "3g", 0.7667, 0, 0.5], ["Ge", "2d", "1/3", "2/3", 0.5]], "relaxed_in": "r²SCAN", "starting_structure": "a calculated one from the Alexandria database"}, "values": {"plasma_frequency_eV": 1.14, "rms_fermi_velocity_1e5_m_per_s": 1.89, "resistivity_times_mean_free_path_1e-16_ohm_m2": 81.8, "lowest_plasma_frequency_eV": 1.04, "highest_plasma_frequency_eV": 1.32, "resistivity_times_mean_free_path_along_best_axis_1e-16_ohm_m2": 56.8, "resistivity_times_mean_free_path_along_worst_axis_1e-16_ohm_m2": 105}, "ground_state": {"method": "r²SCAN", "program": "dft", "energy_above_hull_meV_per_atom": 18, "magnetic_order": "antiferromagnetic"}, "notes_on_the_results": {"notes": ["The plasma frequency is 1.04 eV in the ab plane and 1.32 along c, with a root mean square of 1.14. On their own k-mesh, these sums have 0.24 states per eV and atom at the Fermi level.", "The resistivity times λ is 105 × 10⁻¹⁶ Ω m² in the ab plane and 56.8 along c, with a harmonic mean of 81.8.", "In this method it has few carriers, whose number rests on a slight overlap of the bands, so these figures are only rough."]}, "run_times": {"this_property": ["r²SCAN single point with band energies, 7 runs (18 atoms, 448 k-points, spin-polarised): from 38 s (bands at 32 k-points) to 2.9 min (bands at 396 k-points) on 16 vCPUs (AMD EPYC), summing to 13 min.", "BoltzTraP2, band interpolation and Boltzmann transport, 4 runs (18 atoms, 16 bands): from 4 s (32 irreducible k-points) to 6 s (396 irreducible k-points) on 4 vCPUs (AMD EPYC), summing to 19 s.", "Together these used 3.6 vCPU-hours."]}}